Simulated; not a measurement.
{"formula": "CuInO2", "space_group": "R-3m", "property": "shifts of the vibrations at Γ with pressure", "method": {"name": "harmonic modes at Γ, from force constants by perturbation theory in r²SCAN, in cells with 2% less and more volume, with the shape and atoms relaxed", "program": "The DFT code, with our own scripts for the modes and their slopes", "known_error": "In our tests on 14 insulators without moments, half of 62 measured slopes, all under 10 cm⁻¹ per GPa, were met within 0.4, and nine in ten within 1.1."}, "notes": ["A Grüneisen parameter is −d ln ν/d ln V, and a slope is that times the frequency over the bulk modulus, both at zero pressure and 0 K.", "In our tests, two codes' Grüneisen parameters differed by up to 0.15 for lines above 170 cm⁻¹, and mostly by up to 0.4 for those from 90 to 150, and none under 90 was compared. For a line near 90 cm⁻¹ that pressure softens fast, they were −5.9 and −4.4.", "Polar modes are taken at their transverse frequencies.", "The remaining notes are on the crystal's structure and ground state.", "r²SCAN binds monovalent Cu in oxides too weakly against divalent Cu and the metal, by about 0.1 eV for each Cu atom in our test against measurement. So it makes Cu₂O unstable against CuO and Cu, though the real one is stable.", "r²SCAN puts Cu's and Ag's filled d levels too high, so such a compound's gap is typically 0.8 to 1.5 eV too narrow, and can close."], "structure": {"cell": {"a": 3.307, "c": 17.318}, "sites": [["Cu", "3a", 0, 0, 0], ["In", "3b", 0, 0, 0.5], ["O", "6c", 0, 0, 0.1056]], "relaxed_in": "r²SCAN", "starting_structure": "a measured one from the Crystallography Open Database"}, "values": {"highest_mode_slope_cm-1_per_GPa": 6.2, "highest_mode_gruneisen_parameter": 1.23, "least_gruneisen_parameter_of_modes_from_50_cm-1": -0.1, "modes": [{"frequency_cm-1": 128, "symmetry": "Eu", "allowed_in": "infrared", "gruneisen_parameter": -0.1, "slope_cm-1_per_GPa": -0.1, "kinetic_energy_and_motion": "Cu 68%, In 30%"}, {"frequency_cm-1": 272, "symmetry": "A2u", "allowed_in": "infrared", "gruneisen_parameter": 1.28, "slope_cm-1_per_GPa": 2.6, "kinetic_energy_and_motion": "Cu 48%, In 44%"}, {"frequency_cm-1": 346, "symmetry": "Eg", "allowed_in": "Raman", "gruneisen_parameter": 1.28, "slope_cm-1_per_GPa": 3.3, "kinetic_energy_and_motion": "O 100%; turns CuO₂ groups"}, {"frequency_cm-1": 379, "symmetry": "Eu", "allowed_in": "infrared", "gruneisen_parameter": 1.55, "slope_cm-1_per_GPa": 4.4, "kinetic_energy_and_motion": "O 83%, In 15%; bends CuO₂ groups"}, {"frequency_cm-1": 616, "symmetry": "A2u", "allowed_in": "infrared", "gruneisen_parameter": 1.46, "slope_cm-1_per_GPa": 6.8, "kinetic_energy_and_motion": "O 77%, Cu 22%; stretches Cu–O antisymmetrically"}, {"frequency_cm-1": 671, "symmetry": "A1g", "allowed_in": "Raman", "gruneisen_parameter": 1.23, "slope_cm-1_per_GPa": 6.2, "kinetic_energy_and_motion": "O 100%; stretches Cu–O symmetrically"}], "bulk_modulus_GPa": 133, "percent_change_of_axes_for_1_percent_of_volume": {"a": 0.45, "c": 0.1}}, "measured": ["The measured highest Raman-active phonon that isn't an LO mode is 678 cm⁻¹, by Raman scattering (quoted by Garg and Rao, Crystals, 2018).", "A measured frequency includes anharmonicity, which a harmonic one leaves out, and a mode that the measurement doesn't see can lie higher."], "ground_state": {"method": "r²SCAN", "program": "dft", "energy_above_hull_meV_per_atom": 21, "magnetic_order": "none"}, "notes_on_the_results": {"notes": ["A separate calculation of its harmonic spectrum, by frozen waves, found no imaginary mode at its own wavevectors."]}, "run_times": {"this_property": ["r²SCAN relaxation in a fixed cell, 5 runs (4 atoms, 864 k-points): from 6 s (1 step) to 10 s (3 steps) on 4 vCPUs (AMD EPYC), summing to 40 s.", "r²SCAN DFPT Γ-point phonons with their ground state, 3 runs (4 atoms, 500 k-points): 8 to 10 s each on 16 vCPUs (AMD EPYC), summing to 27 s.", "Together these used 9.9 vCPU-minutes."]}}